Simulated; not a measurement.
{"material": "Nb on GaAs(001)", "family": "semiconductors under one contact", "design": {"semiconductor": "GaAs", "face": "(001)", "contact": "Nb"}, "name": "Nb on GaAs(001)", "semiconductor": "GaAs", "semiconductor_face": "(001)", "contact": "Nb", "contact_structure": "bcc", "contact_space_group": "Im-3m", "spin": "none, so any magnetic order is left out", "terminating_element": null, "segregated_element": null, "method": "Periodic cells of alternating semiconductor and contact, each with two interfaces and its own orientation of the contact, which takes the strain. The learned potential PET-MAD chose each cell's endings and arrangement. Our DFT code then relaxed all but the semiconductor's middle in r²SCAN (PAW, 480 eV). A barrier joins r²SCAN's Fermi level to the bulk's HSE06 band edges through the electrostatic potential in that middle, with spin–orbit coupling in the valence edge. It and the interface energy are means of the cell's two interfaces. The interface energy is against the bulk semiconductor and the strained contact, whose strain energy is the learned potential's, at the chemical potentials given, which are in the middle of any range that is left free, and against the pure element for any added atoms. That with no reservoir has each cell at the potentials that favour it least, of those that the two crystals allow. A relaxation has settled once its forces are under 0.12 eV/Å and the next step promises under 0.03 eV, or once they are under 0.35 eV/Å and two steps have gained under 0.03 eV.", "check_against_measurements": {"summary": "The calculated electron barriers were compared with 84 published values, for cleanly laid metals and a few silicides on 16 semiconductors, and their difference between two semiconductors under one contact was 0.42 eV off (root mean square), or 0.38 eV without two partly finished cases. Diamond, SiC, GaN and ZnO were then set aside, as their barriers had been 0.6 to 1.2 eV off in separate checks of changing the contact, and on the other eleven it was 0.30 eV off, against 0.58 eV for predicting none, with barriers that were 0.16 eV too low on average, and nearly 0.4 eV on ZnS, ZnTe and CdTe. The difference between two contacts on one III–V crystal was worse than predicting none, and so was that between two nitrides or other such compounds on Si or Ge. On Ge, counting a later comparison, six of the seven contacts that were calculated under 0.35 eV measure 0.49 to 0.60. The ordered alloys, InAs, GaSb, AlSb, AlP, BP, BAs, BeTe, CdSe, the polar faces of CdS, compound contacts on any of these but Si and Ge, hole barriers, interface energies and the effect of changing the face are unchecked.", "properties": {"electron barrier": {"bar": "missed, with an error in a change of 0.42 eV, against a bar of 0.40 and 1.50 for predicting no change, once two partly finished cases are counted", "least_change_taken_as_resolved": "0.45 eV"}}, "failed": {"a barrier's change between two contacts on one III–V crystal": "an error in a change of 0.22 eV, against a bar of 0.40 and 0.17 for predicting no change", "a barrier's change between two nitrides or other such compounds on Si or Ge": "an error in a change of 0.36 eV, against a bar of 0.40 and 0.26 for predicting no change"}}, "notes": ["arsenic's chemical potential is against its layers as r²SCAN relaxed them, which lie much further apart than in grey arsenic", "every interface is clean and at 0 K; the search lets the outer 3 to 4 Å of each crystal mix, which for a reactive metal can take up most or all of the contact, as that may be only 11 Å thick", "the search is short and can miss the lowest arrangement, and the barriers have no image lowering or band bending", "the k-mesh is shifted to leave out the zone's centre, so states at a band's very edge aren't sampled; a negative barrier means that the Fermi level lies in the band, and its size is rough", "VASP supplied the band edges' small steps from the k-mesh to the true extrema, and the spin–orbit shift"], "caution": "Some of these results are doubtful; see the notes after them.", "electron_barrier_eV": 0.63, "hole_barrier_eV": 0.6, "hse06_band_gap_eV": 1.23, "interface_energy_J_per_m2": 0.26, "interface_energy_with_no_reservoir_J_per_m2": 0.5, "values_are": "means over the cells", "cells_without_a_result": 0, "barrier_standard_error_eV": 0.07, "barrier_standard_error_is": "from the 0.14 eV by which such a contact's cells usually scatter", "chemical_potentials_against_the_elements_eV": {"Ga": -0.45, "As": -0.45, "Nb": 0.0}, "cells": [{"contact_face": "(110)", "contact_strains_percent": [5.1, -0.9], "area_angstrom2": 48.2, "formula": "As27Ga24Nb37", "electron_barrier_eV": 0.76, "hole_barrier_eV": 0.46, "interface_energy_J_per_m2": 0.21, "rough_electron_barriers_at_the_semiconductors_upper_and_lower_faces_from_the_field_in_its_middle_eV": [0.84, 0.69], "k_mesh": [6, 4, 1], "largest_force_eV_per_angstrom": 0.059, "relaxation_settled": true, "thickest_mixed_layer_angstrom": 2.6, "contact_atoms": 37, "contact_atoms_over_3.6_angstrom_from_the_semiconductors": 16, "structure_from_the_learned_potential": {"lattice_angstrom": [[4.01, 4.01, 0.0], [-8.019, 4.01, 0.0], [0.458, -2.007, 37.548]], "species": ["Nb", "Nb", "Nb", "Nb", "Nb", "Nb", "As", "Nb", "Nb", "Nb", "Nb", "Nb", "As", "As", "Nb", "Ga", "Ga", "Ga", "As", "As", "As", "Ga", "Ga", "Ga", "As", "As", "As", "Ga", "Ga", "Ga", "As", "As", "As", "Ga", "Ga", "Ga", "As", "As", "As", "Ga", "Ga", "Ga", "As", "As", "As", "Ga", "Ga", "Ga", "As", "As", "As", "Ga", "Ga", "Ga", "As", "As", "As", "Ga", "Ga", "Ga", "As", "As", "Nb", "Nb", "Nb", "Nb", "Nb", "Nb", "Nb", "As", "Nb", "Nb", "Nb", "Nb", "Nb", "Nb", "Nb", "Nb", "Nb", "Nb", "Nb", "Nb", "Nb", "Nb", "Nb", "Nb", "Nb", "Nb"], "cartesian_positions_angstrom": [[-0.892, 1.051, -15.304], [1.09, 3.114, -15.164], [-1.565, 4.545, -15.13], [-4.213, 5.85, -15.106], [-3.538, 2.46, -15.108], [-6.195, 3.834, -15.085], [-1.229, 2.635, -13.249], [0.659, 4.769, -12.857], [-3.756, 4.143, -12.831], [1.468, 1.629, -12.832], [3.396, 3.717, -12.821], [-1.966, 6.426, -12.714], [-4.219, 5.879, -10.999], [-4.046, 2.33, -10.9], [-1.495, 2.045, -10.663], [1.404, 3.321, -10.648], [-7.24, 4.525, -10.5], [-2.106, 5.953, -9.528], [-1.878, 3.755, -8.624], [2.088, 4.36, -8.563], [-6.05, 4.056, -8.372], [0.049, 4.059, -7.143], [-3.875, 3.96, -7.132], [3.987, 3.988, -7.018], [-4.01, 5.964, -5.68], [0.011, 2.039, -5.682], [-4.017, 1.999, -5.669], [-2.005, 2.005, -4.253], [-2.005, 6.015, -4.253], [-6.015, 6.015, -4.253], [-2.005, 4.01, -2.835], [-6.015, 4.01, -2.835], [2.005, 4.01, -2.835], [0.0, 0.0, -1.418], [0.0, 4.01, -1.418], [-4.01, 4.01, -1.418], [0.0, 2.005, 0.0], [0.0, 6.015, 0.0], [-4.01, 6.015, 0.0], [-2.005, 6.015, 1.418], [2.005, 2.005, 1.418], [-2.005, 2.005, 1.418], [-6.015, 4.01, 2.835], [2.005, 4.01, 2.835], [-2.005, 4.01, 2.835], [0.0, 4.01, 4.253], [-4.01, 4.01, 4.253], [0.0, 0.0, 4.253], [0.004, 6.018, 5.661], [-4.026, 6.012, 5.665], [0.009, 2.003, 5.698], [-2.01, 6.028, 7.059], [-2.027, 1.932, 7.117], [2.03, 2.095, 7.147], [-1.744, 3.979, 8.441], [-6.304, 4.054, 8.48], [1.962, 4.027, 8.71], [-4.023, 4.011, 9.165], [-0.888, 0.937, 10.839], [1.065, 2.923, 10.89], [-4.194, 2.219, 11.016], [-3.686, 5.775, 11.056], [-1.703, 3.822, 11.125], [-6.221, 4.178, 11.193], [0.967, 4.851, 12.965], [-4.694, 7.154, 13.028], [-3.854, 3.939, 13.135], [-1.87, 5.927, 13.158], [-0.773, 2.527, 13.214], [-6.457, 4.926, 13.658], [-0.73, 0.807, 15.438], [-3.386, 2.154, 15.437], [-1.412, 4.189, 15.433], [-4.164, 5.476, 15.493], [1.27, 2.897, 15.481], [-6.102, 3.352, 15.648], [-1.053, 2.466, 17.758], [-6.449, 5.118, 17.819], [-3.76, 3.758, 17.792], [0.939, 4.491, 17.796], [-4.451, 7.119, 17.751], [-1.74, 5.731, 17.848], [-0.758, 0.788, 20.069], [-6.099, 3.427, 20.122], [-3.395, 2.114, 20.121], [1.237, 2.779, 20.107], [-4.096, 5.399, 20.05], [-1.413, 4.136, 20.095]]}, "structure_relaxed_in_r2scan": {"lattice_angstrom": [[4.01, 4.01, 0.0], [-8.019, 4.01, 0.0], [0.465, -2.011, 37.452]], "species": ["Nb", "Nb", "Nb", "Nb", "Nb", "Nb", "As", "Nb", "Nb", "Nb", "Nb", "Nb", "As", "As", "Nb", "Ga", "Ga", "Ga", "As", "As", "As", "Ga", "Ga", "Ga", "As", "As", "As", "Ga", "Ga", "Ga", "As", "As", "As", "Ga", "Ga", "Ga", "As", "As", "As", "Ga", "Ga", "Ga", "As", "As", "As", "Ga", "Ga", "Ga", "As", "As", "As", "Ga", "Ga", "Ga", "As", "As", "As", "Ga", "Ga", "Ga", "As", "As", "Nb", "Nb", "Nb", "Nb", "Nb", "Nb", "Nb", "As", "Nb", "Nb", "Nb", "Nb", "Nb", "Nb", "Nb", "Nb", "Nb", "Nb", "Nb", "Nb", "Nb", "Nb", "Nb", "Nb", "Nb", "Nb"], "cartesian_positions_angstrom": [[-0.852, 1.08, -15.256], [1.13, 3.144, -15.145], [-1.529, 4.543, -15.132], [-4.188, 5.867, -15.107], [-3.516, 2.486, -15.124], [-6.174, 3.842, -15.107], [-1.226, 2.668, -13.19], [0.685, 4.769, -12.882], [-3.797, 4.132, -12.859], [1.508, 1.666, -12.823], [3.45, 3.741, -12.811], [-1.962, 6.395, -12.73], [-4.199, 5.86, -11.009], [-4.049, 2.31, -10.924], [-1.519, 2.037, -10.605], [1.437, 3.316, -10.632], [-7.226, 4.584, -10.504], [-2.079, 5.929, -9.54], [-1.896, 3.76, -8.588], [2.07, 4.348, -8.534], [-6.064, 4.037, -8.411], [0.056, 4.046, -7.122], [-3.9, 3.97, -7.129], [3.991, 3.975, -7.028], [-4.01, 5.965, -5.672], [0.009, 2.023, -5.677], [-4.021, 2.005, -5.666], [-2.005, 2.005, -4.253], [-2.005, 6.015, -4.253], [-6.015, 6.015, -4.253], [-2.005, 4.01, -2.835], [-6.015, 4.01, -2.835], [2.005, 4.01, -2.835], [0.0, 0.0, -1.418], [0.0, 4.01, -1.418], [-4.01, 4.01, -1.418], [0.0, 2.005, 0.0], [0.0, 6.015, 0.0], [-4.01, 6.015, 0.0], [-2.005, 6.015, 1.418], [2.005, 2.005, 1.418], [-2.005, 2.005, 1.418], [-6.015, 4.01, 2.835], [2.005, 4.01, 2.835], [-2.005, 4.01, 2.835], [0.0, 4.01, 4.253], [-4.01, 4.01, 4.253], [0.0, 0.0, 4.253], [0.004, 6.017, 5.656], [-4.026, 6.01, 5.664], [0.012, 2.005, 5.696], [-2.01, 6.022, 7.058], [-2.027, 1.928, 7.112], [2.036, 2.095, 7.16], [-1.766, 3.971, 8.427], [-6.326, 4.044, 8.465], [1.908, 4.025, 8.72], [-4.047, 3.995, 9.201], [-0.958, 0.969, 10.847], [1.066, 2.858, 10.91], [-4.191, 2.218, 11.043], [-3.752, 5.749, 11.102], [-1.662, 3.932, 11.102], [-6.286, 4.087, 11.177], [0.946, 4.804, 13.001], [-4.603, 7.218, 13.067], [-3.859, 3.914, 13.154], [-1.867, 5.902, 13.187], [-0.824, 2.542, 13.174], [-6.43, 4.991, 13.604], [-0.731, 0.818, 15.408], [-3.384, 2.168, 15.427], [-1.398, 4.205, 15.43], [-4.145, 5.491, 15.489], [1.279, 2.92, 15.444], [-6.09, 3.38, 15.598], [-1.039, 2.47, 17.709], [-6.421, 5.135, 17.772], [-3.74, 3.769, 17.736], [0.956, 4.496, 17.726], [-4.417, 7.129, 17.725], [-1.719, 5.744, 17.771], [-0.73, 0.777, 20.02], [-6.066, 3.451, 20.072], [-3.361, 2.128, 20.044], [1.259, 2.779, 20.043], [-4.05, 5.422, 19.997], [-1.388, 4.147, 20.017]]}}, {"contact_face": "(211)", "contact_strains_percent": [1.2, -0.9], "area_angstrom2": 80.4, "formula": "As45Ga40Nb60", "electron_barrier_eV": 0.58, "hole_barrier_eV": 0.64, "interface_energy_J_per_m2": 0.21, "k_mesh": [6, 2, 1], "largest_force_eV_per_angstrom": 0.031, "relaxation_settled": true, "thickest_mixed_layer_angstrom": 2.2, "contact_atoms": 60, "contact_atoms_over_3.6_angstrom_from_the_semiconductors": 30, "structure_from_the_learned_potential": {"lattice_angstrom": [[4.01, 4.01, 0.0], [-12.029, 8.019, 0.0], [1.041, -1.382, 37.265]], "species": ["Nb", "Nb", "Nb", "Nb", "Nb", "Nb", "Nb", "Nb", "Nb", "Nb", "Nb", "Nb", "As", "As", "Nb", "Nb", "Nb", "Nb", "As", "As", "As", "Nb", "Ga", "Ga", "Ga", "Ga", "Ga", "As", "As", "As", "As", "As", "Ga", "Ga", "Ga", "Ga", "Ga", "As", "As", "As", "As", "As", "Ga", "Ga", "Ga", "Ga", "Ga", "As", "As", "As", "As", "As", "Ga", "Ga", "Ga", "Ga", "Ga", "As", "As", "As", "As", "As", "Ga", "Ga", "Ga", "Ga", "Ga", "As", "As", "As", "As", "As", "Ga", "Ga", "Ga", "Ga", "Ga", "As", "As", "As", "As", "As", "Ga", "Ga", "Ga", "Ga", "Ga", "As", "As", "As", "As", "As", "Ga", "Ga", "Ga", "Ga", "Ga", "Nb", "Nb", "As", "As", "As", "As", "Nb", "Nb", "Nb", "Nb", "Nb", "As", "Nb", "Nb", "Nb", "Nb", "Nb", "Nb", "Nb", "Nb", "Nb", "Nb", "Nb", "Nb", "Nb", "Nb", "Nb", "Nb", "Nb", "Nb", "Nb", "Nb", "Nb", "Nb", "Nb", "Nb", "Nb", "Nb", "Nb", "Nb", "Nb", "Nb", "Nb", "Nb", "Nb", "Nb", "Nb", "Nb"], "cartesian_positions_angstrom": [[0.925, 1.963, -15.292], [-7.867, 6.696, -14.956], [-4.622, 3.302, -15.081], [2.89, 3.932, -15.12], [-2.578, 5.251, -15.067], [-5.884, 8.659, -14.827], [-2.154, 2.238, -13.922], [-0.172, 4.236, -13.868], [-3.615, 7.686, -13.6], [-8.948, 8.874, -13.538], [-6.973, 10.89, -13.516], [-5.606, 5.648, -13.515], [0.255, 1.382, -12.859], [-8.528, 6.106, -12.464], [-1.31, 6.507, -12.481], [-3.206, 4.415, -12.423], [2.178, 3.415, -12.424], [-6.374, 8.022, -11.979], [0.936, 5.68, -11.515], [-4.146, 6.618, -11.274], [-8.159, 9.894, -11.218], [-0.708, 3.41, -11.303], [-5.872, 4.704, -10.973], [1.376, 2.161, -9.911], [-1.968, 5.788, -9.957], [-6.157, 10.021, -9.788], [-1.421, 1.733, -9.454], [-6.074, 7.824, -8.795], [-2.051, 7.911, -8.635], [-10.055, 8.109, -8.613], [-1.951, 3.92, -8.397], [2.034, 3.826, -8.207], [-4.115, 8.05, -7.244], [-7.973, 8.046, -7.225], [-4.093, 4.045, -7.137], [-11.911, 7.938, -6.977], [-0.004, 4.061, -6.917], [0.006, 1.979, -5.636], [-8.033, 6.028, -5.76], [-7.994, 9.943, -5.645], [-0.011, 6.096, -5.639], [-4.021, 6.063, -5.737], [-6.015, 10.024, -4.253], [-2.005, 6.015, -4.253], [-6.015, 6.015, -4.253], [2.005, 2.005, -4.253], [-2.005, 2.005, -4.253], [-10.024, 8.019, -2.835], [-6.015, 4.01, -2.835], [-6.015, 8.019, -2.835], [2.005, 4.01, -2.835], [-2.005, 4.01, -2.835], [-4.01, 8.019, -1.418], [0.0, 4.01, -1.418], [-4.01, 4.01, -1.418], [-8.019, 8.019, -1.418], [0.0, 0.0, -1.418], [-8.019, 6.015, 0.0], [0.0, 6.015, 0.0], [-4.01, 6.015, 0.0], [-8.019, 10.024, 0.0], [0.0, 2.005, 0.0], [-2.005, 6.015, 1.418], [2.005, 2.005, 1.418], [-2.005, 2.005, 1.418], [-6.015, 6.015, 1.418], [-6.015, 10.024, 1.418], [-2.005, 8.019, 2.835], [2.005, 4.01, 2.835], [-2.005, 4.01, 2.835], [-6.015, 8.019, 2.835], [-10.024, 8.019, 2.835], [0.0, 4.01, 4.253], [-8.019, 8.019, 4.253], [0.0, 0.0, 4.253], [-4.01, 4.01, 4.253], [-4.01, 8.019, 4.253], [0.022, 6.029, 5.693], [-7.997, 10.026, 5.587], [-0.026, 2.009, 5.696], [-3.992, 6.01, 5.724], [-8.018, 5.993, 5.699], [-9.96, 10.028, 6.975], [-1.951, 6.02, 7.132], [-6.07, 9.992, 7.061], [-6.014, 5.996, 7.148], [-2.026, 1.988, 7.184], [-10.104, 8.045, 8.36], [-6.356, 8.028, 8.488], [2.01, 3.901, 8.508], [-2.036, 7.992, 8.612], [-1.85, 4.056, 8.658], [-0.002, 0.535, 9.734], [-3.907, 4.131, 10.038], [0.231, 3.137, 10.005], [-8.367, 7.787, 10.053], [-5.029, 8.502, 10.431], [-2.513, 7.929, 11.127], [-1.301, 4.89, 11.411], [-5.935, 6.334, 11.696], [-2.661, 2.516, 11.765], [-9.325, 9.844, 11.684], [-6.968, 11.323, 11.726], [-0.247, 1.694, 12.399], [-8.751, 6.231, 12.437], [1.463, 3.876, 12.577], [-7.068, 8.522, 12.534], [-3.928, 4.825, 12.641], [-1.89, 6.728, 13.27], [-4.63, 7.315, 13.924], [-1.486, 3.945, 14.022], [-10.023, 8.662, 13.927], [-6.649, 5.281, 14.043], [-8.104, 10.748, 13.986], [0.495, 5.96, 14.159], [0.903, 2.962, 15.275], [-7.719, 7.679, 15.249], [-5.668, 9.629, 15.25], [-1.06, 0.931, 15.302], [-4.489, 4.235, 15.503], [-2.533, 6.208, 15.675], [-8.76, 9.935, 16.67], [-0.131, 5.219, 16.847], [-3.462, 8.629, 16.804], [-10.754, 7.915, 16.648], [-2.137, 3.221, 16.775], [-5.46, 6.631, 16.753], [2.234, 4.228, 18.048], [-5.174, 3.597, 18.24], [-8.416, 6.926, 18.058], [0.224, 2.222, 18.028], [-3.18, 5.589, 18.291], [-6.407, 8.94, 18.073], [-2.834, 2.565, 19.506], [-6.148, 5.97, 19.552], [-9.405, 9.235, 19.33], [-0.821, 4.569, 19.511], [-4.151, 7.976, 19.589], [-7.408, 11.229, 19.386], [-3.862, 4.986, 20.977], [-7.099, 8.241, 20.936], [1.557, 3.547, 20.747], [-1.854, 6.983, 20.943], [-9.113, 6.228, 20.901], [-0.452, 1.548, 20.686]]}, "structure_relaxed_in_r2scan": {"lattice_angstrom": [[4.01, 4.01, 0.0], [-12.029, 8.019, 0.0], [1.052, -1.418, 37.157]], "species": ["Nb", "Nb", "Nb", "Nb", "Nb", "Nb", "Nb", "Nb", "Nb", "Nb", "Nb", "Nb", "As", "As", "Nb", "Nb", "Nb", "Nb", "As", "As", "As", "Nb", "Ga", "Ga", "Ga", "Ga", "Ga", "As", "As", "As", "As", "As", "Ga", "Ga", "Ga", "Ga", "Ga", "As", "As", "As", "As", "As", "Ga", "Ga", "Ga", "Ga", "Ga", "As", "As", "As", "As", "As", "Ga", "Ga", "Ga", "Ga", "Ga", "As", "As", "As", "As", "As", "Ga", "Ga", "Ga", "Ga", "Ga", "As", "As", "As", "As", "As", "Ga", "Ga", "Ga", "Ga", "Ga", "As", "As", "As", "As", "As", "Ga", "Ga", "Ga", "Ga", "Ga", "As", "As", "As", "As", "As", "Ga", "Ga", "Ga", "Ga", "Ga", "Nb", "Nb", "As", "As", "As", "As", "Nb", "Nb", "Nb", "Nb", "Nb", "As", "Nb", "Nb", "Nb", "Nb", "Nb", "Nb", "Nb", "Nb", "Nb", "Nb", "Nb", "Nb", "Nb", "Nb", "Nb", "Nb", "Nb", "Nb", "Nb", "Nb", "Nb", "Nb", "Nb", "Nb", "Nb", "Nb", "Nb", "Nb", "Nb", "Nb", "Nb", "Nb", "Nb", "Nb", "Nb", "Nb"], "cartesian_positions_angstrom": [[0.921, 1.982, -15.196], [-7.83, 6.74, -14.875], [-4.608, 3.331, -15.061], [2.897, 3.946, -15.074], [-2.578, 5.298, -15.04], [-5.867, 8.726, -14.77], [-2.167, 2.26, -13.872], [-0.181, 4.24, -13.84], [-3.598, 7.72, -13.548], [-8.939, 8.906, -13.486], [-6.967, 10.911, -13.439], [-5.58, 5.677, -13.487], [0.214, 1.391, -12.774], [-8.527, 6.114, -12.388], [-1.313, 6.502, -12.407], [-3.224, 4.452, -12.366], [2.158, 3.414, -12.358], [-6.416, 7.994, -11.894], [0.951, 5.66, -11.455], [-4.112, 6.651, -11.212], [-8.213, 9.876, -11.151], [-0.72, 3.458, -11.255], [-5.851, 4.75, -10.945], [1.34, 2.153, -9.884], [-1.929, 5.809, -9.875], [-6.162, 10.026, -9.811], [-1.402, 1.736, -9.434], [-6.074, 7.819, -8.773], [-2.041, 7.949, -8.615], [-10.064, 8.107, -8.594], [-1.95, 3.906, -8.359], [2.032, 3.83, -8.195], [-4.117, 8.047, -7.242], [-7.979, 8.039, -7.222], [-4.088, 4.064, -7.118], [-11.924, 7.925, -6.968], [0.002, 4.062, -6.902], [0.009, 1.975, -5.626], [-8.036, 6.026, -5.75], [-7.997, 9.934, -5.635], [-0.01, 6.102, -5.627], [-4.023, 6.074, -5.716], [-6.015, 10.024, -4.253], [-2.005, 6.015, -4.253], [-6.015, 6.015, -4.253], [2.005, 2.005, -4.253], [-2.005, 2.005, -4.253], [-10.024, 8.019, -2.835], [-6.015, 4.01, -2.835], [-6.015, 8.019, -2.835], [2.005, 4.01, -2.835], [-2.005, 4.01, -2.835], [-4.01, 8.019, -1.418], [0.0, 4.01, -1.418], [-4.01, 4.01, -1.418], [-8.019, 8.019, -1.418], [0.0, 0.0, -1.418], [-8.019, 6.015, 0.0], [0.0, 6.015, 0.0], [-4.01, 6.015, 0.0], [-8.019, 10.024, 0.0], [0.0, 2.005, 0.0], [-2.005, 6.015, 1.418], [2.005, 2.005, 1.418], [-2.005, 2.005, 1.418], [-6.015, 6.015, 1.418], [-6.015, 10.024, 1.418], [-2.005, 8.019, 2.835], [2.005, 4.01, 2.835], [-2.005, 4.01, 2.835], [-6.015, 8.019, 2.835], [-10.024, 8.019, 2.835], [0.0, 4.01, 4.253], [-8.019, 8.019, 4.253], [0.0, 0.0, 4.253], [-4.01, 4.01, 4.253], [-4.01, 8.019, 4.253], [0.035, 6.03, 5.676], [-8.013, 10.026, 5.583], [-0.026, 2.008, 5.694], [-3.985, 6.015, 5.702], [-8.032, 5.996, 5.689], [-9.964, 10.029, 6.992], [-1.937, 6.032, 7.111], [-6.094, 9.981, 7.053], [-6.01, 6.024, 7.112], [-2.028, 1.988, 7.184], [-10.083, 8.028, 8.355], [-6.312, 8.015, 8.507], [1.983, 3.911, 8.527], [-2.043, 8.024, 8.553], [-1.829, 4.067, 8.626], [-0.001, 0.601, 9.672], [-3.867, 4.199, 9.989], [0.199, 3.125, 10.035], [-8.326, 7.585, 10.002], [-4.947, 8.478, 10.444], [-2.423, 7.842, 11.066], [-1.328, 4.963, 11.375], [-5.928, 6.267, 11.64], [-2.717, 2.481, 11.698], [-9.306, 9.705, 11.707], [-7.13, 11.378, 11.714], [-0.327, 1.756, 12.516], [-8.888, 6.274, 12.457], [1.534, 3.831, 12.578], [-7.037, 8.397, 12.546], [-3.913, 4.787, 12.624], [-1.882, 6.738, 13.288], [-4.667, 7.288, 13.923], [-1.478, 3.937, 14.049], [-10.078, 8.654, 14.011], [-6.689, 5.269, 13.99], [-8.093, 10.683, 14.024], [0.534, 5.926, 14.127], [0.906, 2.914, 15.333], [-7.722, 7.618, 15.285], [-5.71, 9.606, 15.276], [-1.077, 0.904, 15.354], [-4.512, 4.22, 15.497], [-2.566, 6.185, 15.641], [-8.752, 9.889, 16.696], [-0.143, 5.218, 16.823], [-3.487, 8.623, 16.802], [-10.752, 7.881, 16.684], [-2.147, 3.22, 16.785], [-5.482, 6.608, 16.756], [2.22, 4.209, 18.037], [-5.184, 3.608, 18.221], [-8.414, 6.91, 18.063], [0.224, 2.2, 18.028], [-3.194, 5.606, 18.252], [-6.407, 8.917, 18.09], [-2.837, 2.57, 19.444], [-6.151, 5.981, 19.543], [-9.399, 9.213, 19.331], [-0.828, 4.576, 19.458], [-4.138, 7.985, 19.582], [-7.414, 11.213, 19.362], [-3.848, 4.995, 20.92], [-7.088, 8.234, 20.891], [1.555, 3.537, 20.697], [-1.833, 6.986, 20.898], [-9.089, 6.229, 20.862], [-0.451, 1.528, 20.643]]}}, {"contact_face": "(110)", "contact_strains_percent": [-0.9, -6.5], "area_angstrom2": 64.3, "formula": "As37Ga32Nb48", "electron_barrier_eV": 0.59, "hole_barrier_eV": 0.63, "interface_energy_J_per_m2": 0.27, "rough_electron_barriers_at_the_semiconductors_upper_and_lower_faces_from_the_field_in_its_middle_eV": [0.8, 0.39], "k_mesh": [4, 4, 1], "largest_force_eV_per_angstrom": 0.118, "relaxation_settled": true, "thickest_mixed_layer_angstrom": 2.7, "contact_atoms": 48, "contact_atoms_over_3.6_angstrom_from_the_semiconductors": 19, "structure_from_the_learned_potential": {"lattice_angstrom": [[8.019, 0.0, 0.0], [0.0, 8.019, 0.0], [2.388, 3.36, 37.206]], "species": ["Nb", "Nb", "Nb", "Nb", "Nb", "Nb", "Nb", "Nb", "Nb", "As", "As", "As", "Nb", "Nb", "Nb", "Nb", "Nb", "As", "As", "Nb", "Ga", "Nb", "Ga", "Ga", "Ga", "As", "As", "As", "As", "Ga", "Ga", "Ga", "Ga", "As", "As", "As", "As", "Ga", "Ga", "Ga", "Ga", "As", "As", "As", "As", "Ga", "Ga", "Ga", "Ga", "As", "As", "As", "As", "Ga", "Ga", "Ga", "Ga", "As", "As", "As", "As", "Ga", "Ga", "Ga", "Ga", "As", "As", "As", "As", "Ga", "Ga", "Ga", "Ga", "As", "As", "As", "As", "Ga", "Ga", "Ga", "Ga", "As", "Nb", "Nb", "Nb", "Nb", "Nb", "As", "As", "As", "Nb", "Nb", "Nb", "Nb", "Nb", "Nb", "Nb", "Nb", "Nb", "Nb", "Nb", "Nb", "Nb", "Nb", "Nb", "Nb", "Nb", "Nb", "Nb", "Nb", "Nb", "Nb", "Nb", "Nb", "Nb", "Nb", "Nb"], "cartesian_positions_angstrom": [[2.656, 5.142, -15.276], [7.945, 4.367, -15.298], [5.334, 3.398, -15.204], [2.645, 7.878, -15.148], [5.344, 0.767, -15.114], [2.693, 2.454, -15.178], [8.024, 6.993, -15.018], [5.35, 6.144, -15.016], [7.969, 1.65, -15.008], [1.227, 3.449, -13.273], [4.194, 4.572, -13.122], [4.052, 7.703, -12.86], [1.926, 5.979, -12.74], [6.792, 7.709, -12.655], [6.831, 4.695, -12.68], [1.482, 0.896, -12.52], [4.798, 2.137, -12.53], [7.19, 2.118, -11.616], [8.095, 6.358, -10.884], [0.92, 3.894, -10.76], [5.346, 6.362, -10.627], [3.977, 4.096, -10.606], [2.721, 1.744, -10.246], [2.602, 6.29, -10.005], [5.504, 1.943, -9.695], [5.926, 4.135, -8.63], [5.926, 7.885, -8.572], [2.135, 3.968, -8.498], [2.144, 0.082, -8.481], [8.0, 0.01, -7.227], [7.973, 4.027, -7.163], [4.125, 3.987, -6.975], [4.068, 7.985, -7.012], [4.006, 5.999, -5.625], [4.017, 1.971, -5.632], [8.028, 6.045, -5.744], [8.01, 1.997, -5.749], [6.015, 2.005, -4.253], [6.015, 6.015, -4.253], [2.005, 2.005, -4.253], [2.005, 6.015, -4.253], [6.015, 4.01, -2.835], [6.015, 0.0, -2.835], [2.005, 4.01, -2.835], [2.005, 0.0, -2.835], [0.0, 0.0, -1.418], [0.0, 4.01, -1.418], [4.01, 0.0, -1.418], [4.01, 4.01, -1.418], [0.0, 2.005, 0.0], [0.0, 6.015, 0.0], [4.01, 2.005, 0.0], [4.01, 6.015, 0.0], [2.005, 6.015, 1.418], [2.005, 2.005, 1.418], [6.015, 6.015, 1.418], [6.015, 2.005, 1.418], [2.005, 0.0, 2.835], [2.005, 4.01, 2.835], [6.015, 0.0, 2.835], [6.015, 4.01, 2.835], [4.01, 4.01, 4.253], [4.01, 0.0, 4.253], [8.019, 4.01, 4.253], [8.019, 0.0, 4.253], [3.995, 6.018, 5.702], [3.977, 2.005, 5.634], [8.035, 6.015, 5.647], [8.047, 2.001, 5.706], [5.957, 2.05, 7.016], [6.06, 6.043, 7.06], [1.958, 5.952, 7.136], [2.064, 2.004, 7.161], [5.903, 0.059, 8.438], [6.105, 4.025, 8.452], [2.089, 3.98, 8.632], [1.938, 7.956, 8.611], [7.885, 0.804, 9.696], [4.183, 4.66, 9.829], [0.028, 3.569, 9.947], [3.975, 7.547, 9.963], [6.96, 7.497, 11.808], [1.76, 7.618, 12.046], [4.691, 6.062, 12.095], [7.64, 1.993, 12.153], [7.625, 5.052, 12.301], [4.678, 0.96, 12.276], [5.46, 3.542, 12.299], [2.211, 2.066, 12.568], [2.225, 5.172, 12.596], [6.288, 7.746, 14.452], [3.7, 4.091, 14.498], [0.983, 3.362, 14.56], [0.92, 0.636, 14.589], [3.593, 6.818, 14.553], [6.271, 5.085, 14.68], [6.34, 2.414, 14.68], [0.925, 6.017, 14.773], [3.607, 1.406, 14.735], [5.009, 3.217, 17.102], [2.332, 2.359, 17.077], [7.692, 1.476, 17.098], [4.975, 5.895, 17.052], [2.345, 5.007, 17.083], [7.682, 4.148, 17.128], [5.03, 0.542, 17.103], [2.324, 7.675, 17.078], [7.613, 6.837, 17.126], [3.677, 4.131, 19.601], [1.025, 3.225, 19.636], [6.361, 2.333, 19.608], [3.681, 6.779, 19.559], [1.05, 5.871, 19.565], [6.378, 4.985, 19.567], [3.646, 1.483, 19.56], [0.965, 0.572, 19.549], [6.339, 7.677, 19.566]]}, "structure_relaxed_in_r2scan": {"lattice_angstrom": [[8.019, 0.0, 0.0], [0.0, 8.019, 0.0], [2.355, 3.342, 37.148]], "species": ["Nb", "Nb", "Nb", "Nb", "Nb", "Nb", "Nb", "Nb", "Nb", "As", "As", "As", "Nb", "Nb", "Nb", "Nb", "Nb", "As", "As", "Nb", "Ga", "Nb", "Ga", "Ga", "Ga", "As", "As", "As", "As", "Ga", "Ga", "Ga", "Ga", "As", "As", "As", "As", "Ga", "Ga", "Ga", "Ga", "As", "As", "As", "As", "Ga", "Ga", "Ga", "Ga", "As", "As", "As", "As", "Ga", "Ga", "Ga", "Ga", "As", "As", "As", "As", "Ga", "Ga", "Ga", "Ga", "As", "As", "As", "As", "Ga", "Ga", "Ga", "Ga", "As", "As", "As", "As", "Ga", "Ga", "Ga", "Ga", "As", "Nb", "Nb", "Nb", "Nb", "Nb", "As", "As", "As", "Nb", "Nb", "Nb", "Nb", "Nb", "Nb", "Nb", "Nb", "Nb", "Nb", "Nb", "Nb", "Nb", "Nb", "Nb", "Nb", "Nb", "Nb", "Nb", "Nb", "Nb", "Nb", "Nb", "Nb", "Nb", "Nb", "Nb"], "cartesian_positions_angstrom": [[2.703, 5.119, -15.289], [7.987, 4.392, -15.311], [5.377, 3.409, -15.184], [2.666, 7.863, -15.186], [5.375, 0.771, -15.13], [2.74, 2.417, -15.181], [8.03, 7.005, -15.072], [5.379, 6.161, -15.019], [8.005, 1.671, -14.99], [1.286, 3.495, -13.295], [4.226, 4.567, -13.126], [4.078, 7.727, -12.887], [1.961, 6.014, -12.766], [6.812, 7.734, -12.676], [6.85, 4.667, -12.686], [1.507, 0.945, -12.565], [4.822, 2.158, -12.518], [7.242, 2.125, -11.599], [8.096, 6.34, -10.927], [0.995, 3.904, -10.792], [5.394, 6.394, -10.615], [4.074, 4.104, -10.612], [2.76, 1.738, -10.288], [2.595, 6.229, -10.012], [5.541, 1.928, -9.694], [5.932, 4.124, -8.59], [5.945, 7.872, -8.55], [2.052, 3.939, -8.471], [2.16, 0.069, -8.522], [8.03, 0.019, -7.235], [7.965, 4.043, -7.112], [4.088, 3.982, -7.019], [4.061, 7.978, -7.017], [4.0, 5.987, -5.629], [4.014, 1.974, -5.64], [8.02, 6.066, -5.72], [8.006, 1.994, -5.731], [6.015, 2.005, -4.253], [6.015, 6.015, -4.253], [2.005, 2.005, -4.253], [2.005, 6.015, -4.253], [6.015, 4.01, -2.835], [6.015, 0.0, -2.835], [2.005, 4.01, -2.835], [2.005, 0.0, -2.835], [0.0, 0.0, -1.418], [0.0, 4.01, -1.418], [4.01, 0.0, -1.418], [4.01, 4.01, -1.418], [0.0, 2.005, 0.0], [0.0, 6.015, 0.0], [4.01, 2.005, 0.0], [4.01, 6.015, 0.0], [2.005, 6.015, 1.418], [2.005, 2.005, 1.418], [6.015, 6.015, 1.418], [6.015, 2.005, 1.418], [2.005, 0.0, 2.835], [2.005, 4.01, 2.835], [6.015, 0.0, 2.835], [6.015, 4.01, 2.835], [4.01, 4.01, 4.253], [4.01, 0.0, 4.253], [8.019, 4.01, 4.253], [8.019, 0.0, 4.253], [3.988, 6.017, 5.706], [3.986, 2.01, 5.629], [8.018, 6.015, 5.651], [8.047, 2.005, 5.703], [5.964, 2.051, 7.033], [6.044, 6.043, 7.09], [1.945, 5.955, 7.136], [2.07, 1.998, 7.151], [5.924, 0.075, 8.465], [6.086, 4.024, 8.485], [2.064, 3.981, 8.618], [1.955, 7.97, 8.587], [7.92, 0.822, 9.721], [4.137, 4.693, 9.823], [0.026, 3.592, 9.996], [3.966, 7.568, 9.986], [6.937, 7.463, 11.792], [1.667, 7.584, 12.101], [4.707, 6.035, 12.117], [7.625, 1.95, 12.179], [7.622, 5.06, 12.354], [4.691, 0.958, 12.286], [5.47, 3.538, 12.317], [2.193, 2.037, 12.528], [2.251, 5.167, 12.607], [6.282, 7.766, 14.509], [3.701, 4.106, 14.537], [1.015, 3.339, 14.581], [0.911, 0.622, 14.622], [3.611, 6.826, 14.55], [6.274, 5.063, 14.703], [6.328, 2.393, 14.68], [0.939, 6.002, 14.774], [3.595, 1.418, 14.723], [5.046, 3.215, 17.045], [2.37, 2.358, 17.067], [7.712, 1.454, 17.095], [4.986, 5.905, 17.042], [2.339, 5.006, 17.094], [7.7, 4.132, 17.126], [5.042, 0.552, 17.072], [2.332, 7.668, 17.059], [7.623, 6.816, 17.117], [3.696, 4.106, 19.537], [1.03, 3.208, 19.602], [6.383, 2.336, 19.556], [3.706, 6.759, 19.496], [1.07, 5.856, 19.546], [6.412, 4.981, 19.531], [3.645, 1.447, 19.498], [0.961, 0.535, 19.525], [6.351, 7.665, 19.516]]}}, {"contact_face": "(211)", "contact_strains_percent": [4.5, -4.0], "area_angstrom2": 80.4, "formula": "As45Ga40Nb56", "electron_barrier_eV": 0.57, "hole_barrier_eV": 0.66, "interface_energy_J_per_m2": 0.35, "k_mesh": [4, 4, 1], "largest_force_eV_per_angstrom": 0.079, "relaxation_settled": true, "thickest_mixed_layer_angstrom": 1.9, "contact_atoms": 56, "contact_atoms_over_3.6_angstrom_from_the_semiconductors": 27, "structure_from_the_learned_potential": {"lattice_angstrom": [[4.01, 8.019, 0.0], [-8.019, 4.01, 0.0], [-3.123, 3.486, 36.305]], "species": ["Nb", "Nb", "Nb", "Nb", "Nb", "Nb", "Nb", "Nb", "Nb", "Nb", "Nb", "Nb", "As", "As", "As", "As", "Nb", "Nb", "As", "Ga", "Ga", "Ga", "Ga", "Ga", "As", "As", "As", "As", "As", "Ga", "Ga", "Ga", "Ga", "Ga", "As", "As", "As", "As", "As", "Ga", "Ga", "Ga", "Ga", "Ga", "As", "As", "As", "As", "As", "Ga", "Ga", "Ga", "Ga", "Ga", "As", "As", "As", "As", "As", "Ga", "Ga", "Ga", "Ga", "Ga", "As", "As", "As", "As", "As", "Ga", "Ga", "Ga", "Ga", "Ga", "As", "As", "As", "As", "As", "Ga", "Ga", "Ga", "Ga", "Ga", "As", "As", "As", "As", "As", "Ga", "Ga", "Ga", "Ga", "Ga", "Nb", "As", "As", "Nb", "As", "Nb", "Nb", "Nb", "Nb", "As", "As", "Nb", "Nb", "Nb", "Nb", "Nb", "Nb", "Nb", "Nb", "Nb", "Nb", "Nb", "Nb", "Nb", "Nb", "Nb", "Nb", "Nb", "Nb", "Nb", "Nb", "Nb", "Nb", "Nb", "Nb", "Nb", "Nb", "Nb", "Nb", "Nb", "Nb", "Nb", "Nb", "Nb", "Nb", "Nb", "Nb"], "cartesian_positions_angstrom": [[-7.502, 4.29, -14.583], [-2.144, 4.918, -14.428], [-4.815, 9.556, -14.318], [-0.806, 7.602, -14.173], [-6.185, 6.962, -14.296], [-3.449, 2.265, -14.23], [-4.592, 5.031, -13.105], [-0.643, 3.122, -12.9], [-2.073, 10.496, -12.853], [0.878, 5.78, -12.798], [2.355, 8.358, -12.795], [-3.32, 7.658, -12.783], [-7.041, 5.16, -12.199], [-0.097, 8.844, -11.988], [-1.58, 5.584, -11.993], [-4.477, 9.943, -11.713], [-5.861, 7.637, -11.551], [-3.124, 3.257, -11.558], [-4.287, 5.794, -10.655], [-1.892, 10.195, -10.189], [-1.053, 1.971, -10.157], [1.495, 6.124, -10.098], [-2.124, 6.074, -9.575], [-6.649, 5.92, -9.393], [2.046, 8.068, -8.654], [-2.014, 3.88, -8.59], [2.017, 4.146, -8.548], [-1.928, 8.229, -8.57], [-6.032, 3.855, -8.348], [-3.962, 8.06, -7.137], [-0.008, 4.006, -7.114], [0.076, 8.078, -7.14], [3.927, 7.913, -7.055], [-3.962, 3.989, -7.051], [-3.993, 1.998, -5.648], [-3.993, 6.037, -5.708], [-4.025, 9.978, -5.627], [-0.009, 1.977, -5.699], [-0.004, 6.039, -5.716], [2.005, 6.015, -4.253], [-2.005, 2.005, -4.253], [-2.005, 6.015, -4.253], [-2.005, 10.024, -4.253], [-6.015, 6.015, -4.253], [2.005, 8.019, -2.835], [-2.005, 4.01, -2.835], [-2.005, 8.019, -2.835], [-6.015, 4.01, -2.835], [2.005, 4.01, -2.835], [-4.01, 8.019, -1.418], [4.01, 8.019, -1.418], [0.0, 4.01, -1.418], [0.0, 8.019, -1.418], [-4.01, 4.01, -1.418], [-4.01, 10.024, 0.0], [0.0, 2.005, 0.0], [0.0, 6.015, 0.0], [-4.01, 2.005, 0.0], [-4.01, 6.015, 0.0], [-2.005, 6.015, 1.418], [-2.005, 10.024, 1.418], [-6.015, 6.015, 1.418], [2.005, 6.015, 1.418], [-2.005, 2.005, 1.418], [-2.005, 8.019, 2.835], [-6.015, 4.01, 2.835], [2.005, 4.01, 2.835], [2.005, 8.019, 2.835], [-2.005, 4.01, 2.835], [0.0, 4.01, 4.253], [0.0, 8.019, 4.253], [-4.01, 4.01, 4.253], [-4.01, 8.019, 4.253], [0.0, 0.0, 4.253], [0.057, 6.009, 5.719], [-4.028, 1.969, 5.665], [-3.936, 6.044, 5.692], [-4.065, 10.019, 5.692], [-0.054, 2.019, 5.644], [-6.027, 6.096, 6.956], [-2.049, 9.866, 7.039], [-2.047, 1.9, 7.096], [-1.914, 6.014, 7.17], [2.019, 6.142, 7.237], [-6.067, 4.002, 8.142], [-2.102, 3.889, 8.506], [-5.968, 8.051, 8.57], [-1.927, 7.972, 8.678], [1.835, 8.159, 8.805], [0.107, 0.212, 9.643], [-4.338, 4.426, 9.726], [-3.92, 6.983, 9.775], [-0.097, 4.029, 9.95], [-0.39, 8.82, 10.545], [-2.649, 2.867, 11.139], [-3.749, 10.249, 11.102], [-6.72, 5.871, 11.187], [-5.669, 8.405, 11.311], [-1.84, 5.403, 11.624], [-4.3, 5.598, 12.219], [-2.794, 8.076, 12.277], [-5.394, 2.811, 12.255], [-0.088, 3.726, 12.605], [-1.336, 1.291, 12.782], [1.188, 6.116, 12.973], [0.124, 8.939, 13.613], [-4.124, 10.916, 13.634], [-2.636, 3.65, 13.785], [-6.712, 5.591, 13.8], [-1.271, 6.334, 13.929], [-5.231, 8.215, 13.999], [-2.396, 9.101, 14.997], [-5.14, 3.688, 14.998], [-3.758, 6.342, 15.168], [0.273, 4.433, 15.304], [-1.064, 1.77, 15.333], [1.601, 7.111, 15.361], [-7.52, 3.839, 16.511], [-3.553, 1.874, 16.481], [-4.8, 9.222, 16.582], [-0.852, 7.275, 16.566], [-6.182, 6.503, 16.582], [-2.225, 4.561, 16.508], [-1.962, 10.025, 17.865], [2.093, 8.036, 18.004], [-3.284, 7.35, 17.892], [0.729, 5.36, 17.939], [-4.66, 4.652, 17.864], [-0.604, 2.668, 17.976], [-0.399, 8.151, 19.256], [-4.36, 10.15, 19.308], [-1.737, 5.509, 19.253], [-5.716, 7.454, 19.243], [-3.108, 2.77, 19.187], [-7.047, 4.769, 19.348], [1.196, 6.305, 20.694], [-2.806, 8.318, 20.665], [-0.143, 3.57, 20.556], [-4.18, 5.638, 20.638], [-1.472, 0.904, 20.718], [-5.492, 2.944, 20.732]]}, "structure_relaxed_in_r2scan": {"lattice_angstrom": [[4.01, 8.019, 0.0], [-8.019, 4.01, 0.0], [-3.267, 3.443, 36.217]], "species": ["Nb", "Nb", "Nb", "Nb", "Nb", "Nb", "Nb", "Nb", "Nb", "Nb", "Nb", "Nb", "As", "As", "As", "As", "Nb", "Nb", "As", "Ga", "Ga", "Ga", "Ga", "Ga", "As", "As", "As", "As", "As", "Ga", "Ga", "Ga", "Ga", "Ga", "As", "As", "As", "As", "As", "Ga", "Ga", "Ga", "Ga", "Ga", "As", "As", "As", "As", "As", "Ga", "Ga", "Ga", "Ga", "Ga", "As", "As", "As", "As", "As", "Ga", "Ga", "Ga", "Ga", "Ga", "As", "As", "As", "As", "As", "Ga", "Ga", "Ga", "Ga", "Ga", "As", "As", "As", "As", "As", "Ga", "Ga", "Ga", "Ga", "Ga", "As", "As", "As", "As", "As", "Ga", "Ga", "Ga", "Ga", "Ga", "Nb", "As", "As", "Nb", "As", "Nb", "Nb", "Nb", "Nb", "As", "As", "Nb", "Nb", "Nb", "Nb", "Nb", "Nb", "Nb", "Nb", "Nb", "Nb", "Nb", "Nb", "Nb", "Nb", "Nb", "Nb", "Nb", "Nb", "Nb", "Nb", "Nb", "Nb", "Nb", "Nb", "Nb", "Nb", "Nb", "Nb", "Nb", "Nb", "Nb", "Nb", "Nb", "Nb", "Nb", "Nb"], "cartesian_positions_angstrom": [[-7.388, 4.285, -14.512], [-2.037, 4.928, -14.388], [-4.712, 9.578, -14.285], [-0.693, 7.61, -14.188], [-6.089, 6.962, -14.269], [-3.349, 2.264, -14.237], [-4.466, 5.051, -13.094], [-0.552, 3.164, -12.855], [-1.895, 10.501, -12.819], [0.961, 5.764, -12.813], [2.45, 8.416, -12.804], [-3.185, 7.747, -12.796], [-6.917, 5.242, -12.144], [0.024, 8.852, -11.98], [-1.495, 5.613, -11.948], [-4.381, 10.071, -11.683], [-5.675, 7.725, -11.538], [-3.087, 3.316, -11.497], [-4.187, 5.835, -10.641], [-1.926, 10.265, -10.149], [-1.253, 1.914, -10.045], [1.48, 6.057, -10.085], [-2.008, 6.086, -9.562], [-6.852, 5.959, -9.536], [1.989, 7.994, -8.604], [-2.039, 3.901, -8.53], [1.994, 4.095, -8.57], [-1.947, 8.261, -8.554], [-6.074, 3.968, -8.39], [-3.987, 8.036, -7.153], [-0.016, 3.991, -7.092], [0.038, 8.078, -7.112], [3.911, 7.906, -7.056], [-4.018, 4.023, -7.057], [-4.003, 2.018, -5.65], [-4.0, 6.045, -5.689], [-4.024, 9.963, -5.636], [-0.009, 1.965, -5.687], [-0.008, 6.033, -5.698], [2.005, 6.015, -4.253], [-2.005, 2.005, -4.253], [-2.005, 6.015, -4.253], [-2.005, 10.024, -4.253], [-6.015, 6.015, -4.253], [2.005, 8.019, -2.835], [-2.005, 4.01, -2.835], [-2.005, 8.019, -2.835], [-6.015, 4.01, -2.835], [2.005, 4.01, -2.835], [-4.01, 8.019, -1.418], [4.01, 8.019, -1.418], [0.0, 4.01, -1.418], [0.0, 8.019, -1.418], [-4.01, 4.01, -1.418], [-4.01, 10.024, 0.0], [0.0, 2.005, 0.0], [0.0, 6.015, 0.0], [-4.01, 2.005, 0.0], [-4.01, 6.015, 0.0], [-2.005, 6.015, 1.418], [-2.005, 10.024, 1.418], [-6.015, 6.015, 1.418], [2.005, 6.015, 1.418], [-2.005, 2.005, 1.418], [-2.005, 8.019, 2.835], [-6.015, 4.01, 2.835], [2.005, 4.01, 2.835], [2.005, 8.019, 2.835], [-2.005, 4.01, 2.835], [0.0, 4.01, 4.253], [0.0, 8.019, 4.253], [-4.01, 4.01, 4.253], [-4.01, 8.019, 4.253], [0.0, 0.0, 4.253], [0.074, 6.011, 5.711], [-4.015, 1.97, 5.65], [-3.926, 6.043, 5.687], [-4.054, 10.024, 5.686], [-0.037, 2.02, 5.629], [-6.019, 6.091, 6.959], [-2.029, 9.864, 7.035], [-2.025, 1.891, 7.077], [-1.892, 6.027, 7.168], [2.035, 6.153, 7.255], [-6.03, 3.995, 8.14], [-2.094, 3.892, 8.472], [-5.919, 8.037, 8.547], [-1.876, 7.988, 8.682], [1.847, 8.187, 8.804], [0.13, 0.111, 9.635], [-4.348, 4.403, 9.776], [-3.828, 6.964, 9.771], [-0.072, 3.972, 9.882], [-0.551, 8.939, 10.663], [-2.577, 2.805, 11.01], [-3.892, 10.228, 11.168], [-6.721, 5.744, 11.188], [-5.712, 8.215, 11.31], [-1.857, 5.382, 11.564], [-4.298, 5.601, 12.279], [-2.833, 8.123, 12.348], [-5.558, 2.868, 12.339], [-0.11, 3.688, 12.551], [-1.394, 1.263, 12.764], [1.152, 6.044, 12.952], [0.039, 8.985, 13.586], [-4.089, 11.011, 13.707], [-2.661, 3.65, 13.706], [-6.704, 5.625, 13.83], [-1.311, 6.325, 13.888], [-5.248, 8.234, 14.009], [-2.405, 9.122, 15.054], [-5.132, 3.751, 15.039], [-3.76, 6.385, 15.173], [0.266, 4.469, 15.257], [-1.088, 1.834, 15.288], [1.575, 7.16, 15.284], [-7.559, 3.867, 16.488], [-3.575, 1.908, 16.468], [-4.817, 9.239, 16.584], [-0.872, 7.278, 16.532], [-6.197, 6.528, 16.554], [-2.223, 4.574, 16.476], [-1.988, 10.029, 17.845], [2.036, 8.029, 17.917], [-3.306, 7.348, 17.861], [0.695, 5.363, 17.89], [-4.683, 4.654, 17.839], [-0.655, 2.668, 17.928], [-0.428, 8.15, 19.194], [-4.42, 10.152, 19.25], [-1.772, 5.486, 19.207], [-5.757, 7.434, 19.205], [-3.138, 2.777, 19.158], [-7.095, 4.757, 19.258], [1.136, 6.263, 20.596], [-2.856, 8.28, 20.596], [-0.2, 3.54, 20.52], [-4.228, 5.598, 20.592], [-1.52, 0.879, 20.595], [-5.527, 2.908, 20.631]]}}], "notes_on_the_results": {"notes": ["in cells 1, 2, 3 and 4 the two interfaces together are rich in the semiconductor's anions, as the search could choose among a face's endings and add atoms; a real contact with fewer to draw on could have another barrier", "in all of its cells the two crystals have mixed, so the interface isn't abrupt: the barrier there is that of the mixed layer found, and not of the contact's own crystal and face, and the interface energy includes the heat of that reaction, as far as this thin cell and short search let it go", "the search could add or remove atoms at the chemical potentials given, as if from a reservoir, and the interface energy includes what that gained; had the two crystals been their only source, with pure elements left over, the same cells would give 0.50 J/m², or less if those elements reacted in turn", "the calculated gap is 0.2 to 0.4 eV narrower than the measured one"]}, "run_times": ["structure search with the learned potential PET-MAD, 7 runs (88 to 167 atoms): 364 to 622 s each on 16 vCPUs (AMD EPYC, Intel Xeon).", "r²SCAN relaxation in our DFT code, 4 runs (88 to 145 atoms): 160 to 906 s each on 16 vCPUs (AMD EPYC, Intel Xeon).", "r²SCAN single point in our DFT code (88 atoms): 853 s on 16 vCPUs (Intel Xeon).", "r²SCAN single point in our DFT code, 2 runs (141 to 145 atoms): 122 to 127 s each on 60 vCPUs (AMD EPYC).", "r²SCAN single point in our DFT code (117 atoms): 187 s on 16 vCPUs (AMD EPYC)."]}